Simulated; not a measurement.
{"series": "Ions by the loss of X from Te(NiPr2)X, in the gas", "what_changes": "the ligand X", "about": "These values are gathered from the members' own records, and the series may have further members that aren't given here. A pair of members is compared in the methods that have both. The methods disagree on it if two put it in opposite orders, each by more than any stated margin, and it's otherwise too close to tell if one is within that margin. Signs are counted likewise. A percentage is null where the mean size is within the margin. Agreement between methods doesn't show that they're right.", "quantities": [{"quantity": "the threshold at 0 K of dissociative attachment, with the electron on what is lost, in eV", "methods_and_checks": ["A threshold is the least energy that an electron has to bring for the parts at rest, with no barrier or resonance calculated, and a negative one means that the step gives out energy. Single points in PySCF, in a triple-zeta basis with diffuse functions (quadruple zeta for CCSD(T)), on ωB97X-D3(BJ) structures, with a shared spin–orbit shift and, unless the value is vertical, zero-point energy. A member may never have been made. Each ion has the lowest form that any start reached. Other isomers weren't searched for, and may lie lower. Thresholds of attachment aren't checked against measurements."], "members": [{"member": "e⁻ + TeH(NiPr2) → Te(NiPr2) + H⁻ (X = H)", "ωB97M-V": 1.68, "PBE0-D3(BJ)": 1.77, "r²SCAN-D4": 1.63, "B2GP-PLYP-D3(BJ)": 1.8, "CCSD(T)": 1.72}, {"member": "e⁻ + TeMe(NiPr2) → Te(NiPr2) + CH3⁻ (X = Me)", "ωB97M-V": 2.0, "PBE0-D3(BJ)": 2.07, "r²SCAN-D4": 1.9, "B2GP-PLYP-D3(BJ)": 1.99, "CCSD(T)": 1.97}, {"member": "e⁻ + TeCl(NiPr2) → Te(NiPr2) + Cl⁻ (X = Cl)", "ωB97M-V": -0.84, "PBE0-D3(BJ)": -0.78, "r²SCAN-D4": -0.85, "B2GP-PLYP-D3(BJ)": -0.85, "CCSD(T)": -0.8}], "agreement": {"margin": 0.05, "all methods": {"on_each_member's_sign": {"agree": 3, "disagree": 0}, "on_each_pair's_order": {"agree": 3, "disagree": 0}}, "PBE0-D3(BJ) against ωB97M-V": {"on_each_member's_sign": {"agree": 3, "disagree": 0}, "on_each_pair's_order": {"agree": 3, "disagree": 0}, "mean_difference": 0.0733, "mean_absolute_difference_as_percent_of_the_mean_size": 4.9, "mean_absolute_difference_in_changes_between_members_as_percent_of_their_mean_size": 1.1}, "r²SCAN-D4 against ωB97M-V": {"on_each_member's_sign": {"agree": 3, "disagree": 0}, "on_each_pair's_order": {"agree": 3, "disagree": 0}, "mean_difference": -0.0533, "mean_absolute_difference_as_percent_of_the_mean_size": 3.5, "mean_absolute_difference_in_changes_between_members_as_percent_of_their_mean_size": 3.2}, "B2GP-PLYP-D3(BJ) against ωB97M-V": {"on_each_member's_sign": {"agree": 3, "disagree": 0}, "on_each_pair's_order": {"agree": 3, "disagree": 0}, "mean_difference": 0.0333, "mean_absolute_difference_as_percent_of_the_mean_size": 3.1, "mean_absolute_difference_in_changes_between_members_as_percent_of_their_mean_size": 4.6}, "CCSD(T) against ωB97M-V": {"on_each_member's_sign": {"agree": 3, "disagree": 0}, "on_each_pair's_order": {"agree": 3, "disagree": 0}, "mean_difference": 0.0167, "mean_absolute_difference_as_percent_of_the_mean_size": 2.4, "mean_absolute_difference_in_changes_between_members_as_percent_of_their_mean_size": 2.5}}}, {"quantity": "the threshold at 0 K of dissociative ionisation, in eV", "methods_and_checks": ["A threshold is the least energy that an electron has to bring for the parts at rest, with no barrier or resonance calculated, and a negative one means that the step gives out energy. Single points in PySCF, in a triple-zeta basis with diffuse functions (quadruple zeta for CCSD(T)), on ωB97X-D3(BJ) structures, with a shared spin–orbit shift and, unless the value is vertical, zero-point energy. A member may never have been made. Each ion has the lowest form that any start reached. Other isomers weren't searched for, and may lie lower. The check that follows covers only the members that are marked as within it. On 16 measured thresholds of dissociative ionisation (of halomethanes, three hydrides and three carbonyls), ωB97M-V is off by a mean of 0.25 eV (2.1%), which passes the limit of 3% that was set beforehand, as do its trends."], "members": [{"member": "e⁻ + TeH(NiPr2) → Te(NiPr2)⁺ + H + 2 e⁻ (X = H)", "note": "The triplet of Te(NiPr2)⁺ lies too close to its singlet to be sure of its spin. In ωB97M-V, Te(NiPr2)⁺ is a mixture of spins (⟨S²⟩ is 0.26, against 0.00 for a pure singlet), and no energy is corrected for that.", "ωB97M-V": 9.61, "PBE0-D3(BJ)": 9.46, "r²SCAN-D4": 9.36, "B2GP-PLYP-D3(BJ)": 9.36, "CCSD(T)": 9.51}, {"member": "e⁻ + TeMe(NiPr2) → Te(NiPr2)⁺ + CH3 + 2 e⁻ (X = Me)", "note": "The triplet of Te(NiPr2)⁺ lies too close to its singlet to be sure of its spin. In ωB97M-V, Te(NiPr2)⁺ is a mixture of spins (⟨S²⟩ is 0.26, against 0.00 for a pure singlet), and no energy is corrected for that.", "ωB97M-V": 9.22, "PBE0-D3(BJ)": 9.11, "r²SCAN-D4": 8.82, "B2GP-PLYP-D3(BJ)": 8.99, "CCSD(T)": 9.09}, {"member": "e⁻ + TeCl(NiPr2) → Te(NiPr2)⁺ + Cl + 2 e⁻ (X = Cl)", "note": "The triplet of Te(NiPr2)⁺ lies too close to its singlet to be sure of its spin. In ωB97M-V, Te(NiPr2)⁺ is a mixture of spins (⟨S²⟩ is 0.26, against 0.00 for a pure singlet), and no energy is corrected for that.", "ωB97M-V": 9.91, "PBE0-D3(BJ)": 9.85, "r²SCAN-D4": 9.77, "B2GP-PLYP-D3(BJ)": 9.71, "CCSD(T)": 9.79}], "agreement": {"margin": 0.05, "all methods": {"on_each_member's_sign": {"agree": 3, "disagree": 0}, "on_each_pair's_order": {"agree": 3, "disagree": 0}}, "PBE0-D3(BJ) against ωB97M-V": {"on_each_member's_sign": {"agree": 3, "disagree": 0}, "on_each_pair's_order": {"agree": 3, "disagree": 0}, "mean_difference": -0.107, "mean_absolute_difference_as_percent_of_the_mean_size": 1.1, "mean_absolute_difference_in_changes_between_members_as_percent_of_their_mean_size": 13.0}, "r²SCAN-D4 against ωB97M-V": {"on_each_member's_sign": {"agree": 3, "disagree": 0}, "on_each_pair's_order": {"agree": 3, "disagree": 0}, "mean_difference": -0.263, "mean_absolute_difference_as_percent_of_the_mean_size": 2.7, "mean_absolute_difference_in_changes_between_members_as_percent_of_their_mean_size": 37.7}, "B2GP-PLYP-D3(BJ) against ωB97M-V": {"on_each_member's_sign": {"agree": 3, "disagree": 0}, "on_each_pair's_order": {"agree": 3, "disagree": 0}, "mean_difference": -0.227, "mean_absolute_difference_as_percent_of_the_mean_size": 2.4, "mean_absolute_difference_in_changes_between_members_as_percent_of_their_mean_size": 7.2}, "CCSD(T) against ωB97M-V": {"on_each_member's_sign": {"agree": 3, "disagree": 0}, "on_each_pair's_order": {"agree": 3, "disagree": 0}, "mean_difference": -0.117, "mean_absolute_difference_as_percent_of_the_mean_size": 1.2, "mean_absolute_difference_in_changes_between_members_as_percent_of_their_mean_size": 4.3}}}, {"quantity": "the threshold at 0 K of dissociative attachment, with the electron on what remains, in eV", "methods_and_checks": ["A threshold is the least energy that an electron has to bring for the parts at rest, with no barrier or resonance calculated, and a negative one means that the step gives out energy. Single points in PySCF, in a triple-zeta basis with diffuse functions (quadruple zeta for CCSD(T)), on ωB97X-D3(BJ) structures, with a shared spin–orbit shift and, unless the value is vertical, zero-point energy. A member may never have been made. Each ion has the lowest form that any start reached. Other isomers weren't searched for, and may lie lower. Thresholds of attachment aren't checked against measurements."], "members": [{"member": "e⁻ + TeH(NiPr2) → Te(NiPr2)⁻ + H (X = H)", "ωB97M-V": 0.92, "PBE0-D3(BJ)": 0.92, "r²SCAN-D4": 0.92, "B2GP-PLYP-D3(BJ)": 0.89, "CCSD(T)": 0.89}, {"member": "e⁻ + TeMe(NiPr2) → Te(NiPr2)⁻ + CH3 (X = Me)", "ωB97M-V": 0.54, "PBE0-D3(BJ)": 0.57, "r²SCAN-D4": 0.38, "B2GP-PLYP-D3(BJ)": 0.52, "CCSD(T)": 0.47}, {"member": "e⁻ + TeCl(NiPr2) → Te(NiPr2)⁻ + Cl (X = Cl)", "ωB97M-V": 1.22, "PBE0-D3(BJ)": 1.31, "r²SCAN-D4": 1.33, "B2GP-PLYP-D3(BJ)": 1.25, "CCSD(T)": 1.17}], "agreement": {"margin": 0.05, "all methods": {"on_each_member's_sign": {"agree": 3, "disagree": 0}, "on_each_pair's_order": {"agree": 3, "disagree": 0}}, "PBE0-D3(BJ) against ωB97M-V": {"on_each_member's_sign": {"agree": 3, "disagree": 0}, "on_each_pair's_order": {"agree": 3, "disagree": 0}, "mean_difference": 0.04, "mean_absolute_difference_as_percent_of_the_mean_size": 4.5, "mean_absolute_difference_in_changes_between_members_as_percent_of_their_mean_size": 13.2}, "r²SCAN-D4 against ωB97M-V": {"on_each_member's_sign": {"agree": 3, "disagree": 0}, "on_each_pair's_order": {"agree": 3, "disagree": 0}, "mean_difference": -0.0167, "mean_absolute_difference_as_percent_of_the_mean_size": 10.1, "mean_absolute_difference_in_changes_between_members_as_percent_of_their_mean_size": 39.7}, "B2GP-PLYP-D3(BJ) against ωB97M-V": {"on_each_member's_sign": {"agree": 3, "disagree": 0}, "on_each_pair's_order": {"agree": 3, "disagree": 0}, "mean_difference": -0.00667, "mean_absolute_difference_as_percent_of_the_mean_size": 3.0, "mean_absolute_difference_in_changes_between_members_as_percent_of_their_mean_size": 8.8}, "CCSD(T) against ωB97M-V": {"on_each_member's_sign": {"agree": 3, "disagree": 0}, "on_each_pair's_order": {"agree": 3, "disagree": 0}, "mean_difference": -0.05, "mean_absolute_difference_as_percent_of_the_mean_size": 5.6, "mean_absolute_difference_in_changes_between_members_as_percent_of_their_mean_size": 5.9}}}]}